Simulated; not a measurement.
{"formula": "Ba2BiInO6", "space_group": "Fm-3m", "property": "vacancy", "of": {"defect": "Bi vacancy", "charge": 0}, "method": {"name": "r²SCAN supercell, relaxed in a fixed cell", "program": "dft", "known_error": "In 25 pure metals the vacancy's energy was 0.3 eV from the measured one on average and up to 1.1 eV off, and five vacancies other than O's in compounds with a gap were 0.2 to 1.1 eV too low; no alloy or metallic compound was checked, and of magnetic compounds only two oxides, whose O vacancies were 0.3 and 0.9 eV too high."}, "notes": ["Only the neutral defect was calculated, though in a crystal with a gap a charged one may cost less.", "The values leave out spin–orbit coupling.", "The remaining notes are on the crystal's structure and ground state.", "The ground state's two gaps alone don't show whether spin–orbit coupling has inverted the bands.", "The gap of an oxide of Zn, Cd, In or tetravalent Sn in r²SCAN is often half the real one."], "structure": {"cell": {"a": 8.463}, "sites": [["Ba", "8c", 0.25, 0.25, 0.25], ["Bi", "4a", 0, 0, 0], ["In", "4b", 0.5, 0.5, 0.5], ["O", "24e", 0.247, 0, 0]], "relaxed_in": "r²SCAN", "starting_structure": "a calculated one from the Materials Cloud three-dimensional crystals database, as copied in the data set Massive Atomic Diversity"}, "values": {"formation_energy_with_its_atom_put_in_its_element_eV": null, "element_as": null, "change_of_net_moment_muB": null}, "ground_state": {"method": "r²SCAN", "program": "dft", "energy_above_hull_meV_per_atom": 0, "magnetic_order": "none"}, "notes_on_the_results": {"notes": ["Its energy isn't settled. One Ba lies 7.0 Å away, about as far as the supercell reaches, yet its bond to one O, which is 6.3 Å from the defect, goes from 3.25 to 3.51 Å. So the distortion may be that of the defect and its copies together, and a lone one's may differ. The crystal itself has a lower form, into which the defect lets it relax. With the atom put back, the supercell of 60 atoms relaxes to 5 meV per atom under the crystal, or 0.29 eV in all. There O has moved furthest, by 0.27 Å, and to within 0.1 Å the space group is C2/m. In a metal, so small a gain may come from the sampling of k-points. The electrons or holes that it frees crowd the bands of so small a supercell, which can make its energy far too high. In a supercell of 60 atoms that repeats every 10.4 Å, the calculation gave 7.41 eV for the vacancy, against rhombohedral Bi (space group R-3m). That is after 1.07 eV was taken off, by an estimate, for electrons or holes that crowd the bands. The vacancy is set against the supercell relaxed without it, which lies 0.29 eV under the undistorted crystal. A lone vacancy's energy in this crystal may be very different, so nothing here counts as a value. A learned potential (PET-OMat) finds the crystal itself ready to distort, as DFT does, so DFT started from the undistorted crystal. There was no general search for other minima, and one may be lower. Two further starting structures for DFT had a new bond between two of the vacancy's anions, or one anion moved into the empty site. One of the first kind gave the lowest form. Its lead over the other forms may include the crystal's own gain."]}, "run_times": {"this_property": ["The learned potential PET-OMat, relaxations of a supercell with a vacancy (59 atoms, 1 defect position): 58 s on 16 vCPUs (AMD EPYC).", "r²SCAN relaxation in a fixed cell, 4 runs (3×3×3 k-mesh): from 47 s (60 atoms, 5 steps) to 3.2 min (59 atoms, 15 steps) on 16 vCPUs, summing to 7.0 min.", "r²SCAN single point, 2 runs (10 atoms): 7 s (162 k-points) and 2.2 min (1,080 k-points) on 4 vCPUs (AMD EPYC).", "r²SCAN single point, 3 runs (180 k-points): from 2.3 min (59 atoms) to 6.0 min (60 atoms) on 16 vCPUs, summing to 11 min.", "Together these used 5.2 vCPU-hours.", "Its runs, timed or not, include those on the perfect crystal, but not any shared ones behind its element's energy."]}}